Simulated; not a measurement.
{"formula": "Sc3SiC3", "space_group": "Cmcm", "property": "electric field gradients and quadrupole couplings", "method": {"name": "r²SCAN", "program": "dft", "known_error": "In our tests on 74 crystals, 83 quadrupole couplings of various elements lay typically 10% from the measured ones, and within 25% four times in five, though small ones can be far off."}, "notes": ["The gradients are for atoms at rest. Vzz is the tensor's principal value of largest size. A coupling is the size of eQVzz/h, for the isotope's tabulated quadrupole moment Q (Stone, IAEA, INDC(NDS)-0833, 2021). A site's number counts its element's sites in the structure's order."], "caution": "Some of these results are doubtful; see the notes after them.", "values": {"sites": {"Sc1": {"Vzz_1e21_V_per_m2": 3.51, "asymmetry": 0.85, "Vzz_axis": "along b (towards a neighbouring C)", "isotope": "45Sc", "quadrupole_coupling_size_MHz": 18.7, "highest_NQR_line_MHz": 3.69}, "Sc2": {"Vzz_1e21_V_per_m2": -4.54, "asymmetry": 0.59, "Vzz_axis": "along c (towards a neighbouring C)", "isotope": "45Sc", "quadrupole_coupling_size_MHz": 24.1, "highest_NQR_line_MHz": 4.98}, "Si": {"Vzz_1e21_V_per_m2": -4.07, "asymmetry": 0.9}, "C1": {"Vzz_1e21_V_per_m2": -0.96, "asymmetry": 0.61}, "C2": {"Vzz_1e21_V_per_m2": 1.0, "asymmetry": 0.08}}}, "structure": {"cell": {"a": 8.156, "b": 9.812, "c": 4.639}, "sites": [["Sc", "4c", 0, 0.1062, 0.25], ["Sc", "8g", 0.2267, 0.3796, 0.25], ["Si", "4c", 0, 0.6918, 0.25], ["C", "4c", 0, 0.8836, 0.25], ["C", "8g", 0.2115, 0.6233, 0.25]], "relaxed_in": "r²SCAN", "starting_structure": "a calculated one from the Alexandria database"}, "ground_state": {"method": "r²SCAN", "program": "dft", "energy_above_hull_meV_per_atom": 11, "magnetic_order": "none"}, "notes_on_the_results": {"notes": ["At Si, C1 and C2, a coarser mesh of k-points may change the gradient by up to a quarter, or by 0.04 × 10²¹ V/m² where it is small.", "Where the asymmetry is near 1, Vzz's sign and axis say little."]}, "run_times": {"this_property": ["r²SCAN single point with electric field gradients, 2 runs (14 atoms): 7 s (512 k-points) and 17 s (1,024 k-points) on 16 vCPUs (AMD EPYC)."]}}